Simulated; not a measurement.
{"formula": "Co3In4", "space_group": "R-3m", "property": "altermagnetism and spin splitting", "method": {"name": "r²SCAN", "program": "dft", "known_error": "Its classing of a given order agreed with a second analysis for all 137 antiferromagnets in our tests, so it is as sure as the calculated order and structure."}, "notes": ["In the calculated order, spins are opposed in 2/3 of the Co1–Co2 pairs at 3.07 Å and in 2/3 of the Co2–Co2 pairs at 4.28 Å. An element's sites are numbered as they come in the structure. The real crystal's pattern can be another.", "The remaining notes are on the crystal's structure and ground state.", "r²SCAN puts the magnetic metals Cr, Fe and Co too low in energy beside many of their compounds, so one that has been made can seem unstable, most of all where that element is among its competing phases.", "r²SCAN can give a metal moments that are too large, or that the real one lacks, and can choose the wrong order."], "caution": "The crystal's structure or ground state is in some doubt; see the notes after the results.", "structure": {"cell": {"a": 4.408, "c": 21.361}, "sites": [["Co", "3a", 0, 0, 0], ["Co", "6c", 0, 0, 0.2528], ["In", "6c", 0, 0, 0.1274], ["In", "6c", 0, 0, 0.3774]], "relaxed_in": "r²SCAN", "starting_structure": "a guess, made by putting other elements into a known structure and scaling its cell"}, "values": {"is_altermagnet": false, "largest_spin_moment_within_a_sphere_μB": 1.4}, "ground_state": {"method": "r²SCAN", "program": "dft", "energy_above_hull_meV_per_atom": 146, "magnetic_order": "antiferromagnetic"}, "notes_on_the_results": {"notes": ["It isn't an altermagnet, since a translation takes one spin's atoms to the other's, which makes the two spins' bands the same at every k-point. None of the orders that were searched is one.", "The remaining notes are on the crystal's structure and ground state.", "In its magnetic order, a distortion strains the crystal by up to 0.6% and shifts atoms by up to 0.02 Å, which is averaged out in the structure that is given."]}}